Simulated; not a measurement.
{"formula": "CaLaGa", "space_group": "Cmcm", "property": "electric field gradients and quadrupole couplings", "method": {"name": "r²SCAN", "program": "dft", "known_error": "These runs use the DFT code's usual PAW data, as the ground state did."}, "notes": ["The gradients are for atoms at rest. Vzz is the tensor's principal value of largest size. A coupling is the size of eQVzz/h, for the isotope's tabulated quadrupole moment Q (Stone, IAEA, INDC(NDS)-0833, 2021).", "The gradients are those of the magnetic state, whose order, uneven filling of the orbitals or slight distortion can give a site a gradient or an asymmetry that the structure's symmetry forbids. Where it makes a site's atoms differ, the largest is given. An NQR line leaves out the hyperfine field of that order, which would split it.", "The remaining notes are on the crystal's structure and ground state.", "r²SCAN can give a metal moments that are too large, or that the real one lacks, and can choose the wrong order."], "caution": "Some of these results are doubtful; see the notes after them.", "structure": {"cell": {"a": 4.551, "b": 20.404, "c": 4.261}, "sites": [["Ca", "4c", 0, 0.1949, 0.25], ["La", "4c", 0, 0.4213, 0.25], ["Ga", "4c", 0, 0.0378, 0.25]], "relaxed_in": "r²SCAN", "starting_structure": "a calculated one from the Alexandria database"}, "values": {"sites": {"Ca": {"Vzz_1e21_V_per_m2": -1.41, "asymmetry": 0.11, "isotope": "43Ca", "quadrupole_coupling_size_MHz": 1.39, "highest_NQR_line_MHz": 0.298}, "La": {"Vzz_1e21_V_per_m2": 9.4, "asymmetry": 0.09, "isotope": "139La", "quadrupole_coupling_size_MHz": 46.8, "highest_NQR_line_MHz": 10.0}, "Ga": {"Vzz_1e21_V_per_m2": -2.48, "asymmetry": 0.75, "Vzz_axis": "along a", "isotope": "69Ga", "quadrupole_coupling_size_MHz": 10.3, "highest_NQR_line_MHz": 5.59}}}, "ground_state": {"method": "r²SCAN", "program": "dft", "energy_above_hull_meV_per_atom": 64, "magnetic_order": "ferromagnetic"}, "notes_on_the_results": {"notes": ["At Ca and La, a coarser mesh of k-points may change the gradient by up to a quarter, or by 0.04 × 10²¹ V/m² where it is small.", "The remaining notes are on the crystal's structure and ground state.", "The crystal lies 64 meV per atom above another structure of this formula, one from Alexandria in space group P6_3/mmc."]}, "run_times": {"this_property": ["r²SCAN single point with electric field gradients (6 atoms, 2,016 k-points, spin-polarised): 2.1 min on 16 vCPUs (Intel Xeon).", "r²SCAN single point with electric field gradients on a coarser k-mesh as a check (6 atoms, 1,056 k-points, spin-polarised): 2.5 min on 4 vCPUs (Intel Xeon).", "Together these used 45 vCPU-minutes."]}}